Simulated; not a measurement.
{"material": "PtTeS on WSi₂N₄", "family": "stacked monolayers of unlike semiconductors", "design": {"first": "WSi2N4", "second": "PtTeS"}, "what": "The band offsets of one monolayer on another. The barrier for an electron is the second sheet's conduction edge less the first's, and for a hole the first's valence edge less the second's. Where a sheet's two faces are of different elements, the one named last faces the other sheet. A polar sheet's free structure may be given either way up. No sheet's stability was tested. Structures are Cartesian, in Å.", "method": "Each free sheet is relaxed in r²SCAN+rVV10 within its structure type, after a rough relaxation in PBEsol. Its band edges against the vacuum are HSE06's, with r²SCAN's shift by spin–orbit coupling. A slightly strained common cell, relaxed in r²SCAN+rVV10, adds the dipole that joining makes. It stands for a twisted or incommensurate stack, on which the spacing and binding depend. The sheets' mixing of states and screening of each other are left out, as are excitons, and an alloy is one ordered cell. All is in VASP, without spin polarisation.", "check_against_measurements": {"summary": "No barrier for electrons was scored against a measurement in this family. Five between dichalcogenides of Mo, W or Pt were missed by 0.07 eV on average (Baranowski 2017, Li 2021, Catanzaro 2023, Zhao 2024, Zhang 2025). The one that was found for another sheet, from MoS₂ into BN, is converted from two measurements for holes that disagree (Xing 2020, Huberich 2026), and the calculation is 1.3 eV under their mean. The barrier for holes failed its check, mostly through doubtful measurements that it missed by up to 2.8 eV, as from WSe₂ into SnS₂ (Zribi 2019). It was 0.4 to 0.5 eV too small into BN from three dichalcogenides (Ulstrup 2019, Sushko 2020, Magorrian 2022), and 0.4 too large from MoSe₂ into PbI₂ (Xiao 2020). From WS₂ into GaS it is 0.97 eV, against 0.58 for stoichiometric GaS and 0.92 for a sulphur-poor film (Lu 2021). The least change below is a guess from those misses. No binding energy was checked.", "properties": {"barrier for electrons": {"bar": "unchecked", "least_change_taken_as_resolved": "0.6 eV"}}, "failed": {"barrier for holes": "an error in a change of 1.12 eV, against a bar of 0.35 and 1.07 for predicting no change, mostly through three doubtful measurements among nine"}}, "caution": "Some of these results are doubtful; see the notes after them.", "first": {"name": "WSi2N4", "formula": "WSi2N4", "structure_type": "seven planes, like MoSi₂N₄", "edges_against_the_facing_vacuum_eV": {"r2SCAN": {"valence": -5.199, "conduction": -2.913}, "HSE06": {"valence": -5.583, "conduction": -2.824}, "HSE06_with_spin_orbit_shift": {"valence": -5.598, "conduction": -2.868}}, "edges_in_this_cell's_zone": ["Γ", "K"], "gap_eV": 2.73, "least_direct_gap_eV": 2.76, "vacuum_rise_from_far_to_facing_side_eV": 0.0, "before_relaxing": {"symbols": ["N", "Si", "N", "W", "N", "Si", "N"], "cell": [[2.9484, 0.0, 0.0], [-1.4742, 2.553389, 0.0], [0.0, 0.0, 21.318539]], "positions": [[1.4742, 0.85113, 7.0], [0.0, 1.70226, 7.643982], [0.0, 1.70226, 9.463982], [0.0, 0.0, 10.659269], [0.0, 1.70226, 11.854557], [0.0, 1.70226, 13.674557], [1.4742, 0.85113, 14.318539]]}, "relaxed": {"symbols": ["N", "Si", "N", "W", "N", "Si", "N"], "cell": [[2.895136, 0.0, 0.0], [-1.447568, 2.507261, 0.0], [0.0, 0.0, 20.969224]], "positions": [[1.447568, 0.835754, 7.0], [0.0, 1.671507, 7.492922], [0.0, 1.671507, 9.227917], [0.0, -0.0, 10.484612], [0.0, 1.671507, 11.741307], [0.0, 1.671507, 13.476302], [1.447568, 0.835754, 13.969224]]}}, "second": {"name": "PtTeS", "formula": "PtTeS", "structure_type": "octahedra, like CdI₂", "edges_against_the_facing_vacuum_eV": {"r2SCAN": {"valence": -6.576, "conduction": -5.498}, "HSE06": {"valence": -6.78, "conduction": -5.339}, "HSE06_with_spin_orbit_shift": {"valence": -6.597, "conduction": -5.367}}, "edges_in_this_cell's_zone": ["Γ", "K"], "gap_eV": 1.23, "least_direct_gap_eV": 1.786, "vacuum_rise_from_far_to_facing_side_eV": 1.621, "before_relaxing": {"symbols": ["S", "Pt", "Te"], "cell": [[3.4463, 0.0, 0.0], [-1.72315, 2.984583, 0.0], [0.0, 0.0, 17.243592]], "positions": [[-0.0, 1.989722, 7.0], [0.0, 0.0, 8.359818], [1.72315, 0.994861, 10.243592]]}, "relaxed": {"symbols": ["S", "Pt", "Te"], "cell": [[3.755893, 0.0, 0.0], [-1.877947, 3.252699, 0.0], [0.0, 0.0, 16.6527]], "positions": [[-0.0, 2.168466, 7.0], [-0.0, 0.0, 8.208981], [1.877947, 1.084233, 9.6527]]}}, "alignment": "type II, with electrons in PtTeS and holes in WSi₂N₄, 0.53 eV apart", "barriers_from_first_into_second_eV": {"electron": -2.199, "hole": 0.698}, "stack": {"principal_strains": [[-0.0096, -0.0096], [0.0099, 0.0099]], "spacing_A": 3.278, "rigid_binding_meV_per_A2": 17.7, "rise_of_second_sheet_by_the_dipole_eV": 0.3, "before_relaxing": {"symbols": ["N", "Si", "N", "W", "N", "Si", "N", "N", "Si", "N", "W", "N", "Si", "N", "N", "Si", "N", "W", "N", "Si", "N", "N", "Si", "N", "W", "N", "Si", "N", "N", "Si", "N", "W", "N", "Si", "N", "N", "Si", "N", "W", "N", "Si", "N", "N", "Si", "N", "W", "N", "Si", "N", "S", "Pt", "Te", "S", "Pt", "Te", "S", "Pt", "Te", "S", "Pt", "Te"], "cell": [[7.586159, 0.0, 0.0], [3.793079, 6.569806, 0.0], [0.0, 0.0, 26.816924]], "positions": [[8.128027, 5.94411, 7.0], [7.586159, 4.379871, 7.492922], [7.586159, 4.379871, 9.227917], [9.211764, 4.692719, 10.484612], [7.586159, 4.379871, 11.741307], [7.586159, 4.379871, 13.476302], [8.128027, 5.94411, 13.969224], [5.960553, 4.067023, 7.0], [5.418685, 2.502783, 7.492922], [5.418685, 2.502783, 9.227917], [7.04429, 2.815631, 10.484612], [5.418685, 2.502783, 11.741307], [5.418685, 2.502783, 13.476302], [5.960553, 4.067023, 13.969224], [3.793079, 2.189935, 7.0], [3.251211, 0.625696, 7.492922], [3.251211, 0.625696, 9.227917], [4.876816, 0.938544, 10.484612], [3.251211, 0.625696, 11.741307], [3.251211, 0.625696, 13.476302], [3.793079, 2.189935, 13.969224], [1.625605, 0.312848, 7.0], [4.876817, 5.318415, 7.492922], [4.876817, 5.318415, 9.227917], [6.502422, 5.631262, 10.484612], [4.876817, 5.318415, 11.741307], [4.876817, 5.318415, 13.476302], [1.625605, 0.312848, 13.969224], [3.251211, 5.005567, 7.0], [2.709343, 3.441327, 7.492922], [2.709343, 3.441327, 9.227917], [4.334948, 3.754175, 10.484612], [2.709343, 3.441327, 11.741307], [2.709343, 3.441327, 13.476302], [3.251211, 5.005567, 13.969224], [8.669896, 3.128479, 7.0], [8.128028, 1.56424, 7.492922], [8.128028, 1.56424, 9.227917], [2.167474, 1.877087, 10.484612], [8.128028, 1.56424, 11.741307], [8.128028, 1.56424, 13.476302], [8.669896, 3.128479, 13.969224], [6.502422, 1.251392, 7.0], [9.753633, 6.256958, 7.492922], [9.753633, 6.256958, 9.227917], [0.0, 0.0, 10.484612], [9.753633, 6.256958, 11.741307], [9.753633, 6.256958, 13.476302], [6.502422, 1.251392, 13.969224], [4.103079, 2.359935, 17.164224], [2.20654, 3.454903, 18.373205], [2.206539, 1.264967, 19.816924], [7.896159, 2.359935, 17.164224], [5.999619, 3.454903, 18.373205], [5.999619, 1.264967, 19.816924], [5.999619, 5.644838, 17.164224], [0.31, 0.17, 18.373205], [4.103079, 4.54987, 19.816924], [9.792698, 5.644838, 17.164224], [4.103079, 0.17, 18.373205], [7.896159, 4.54987, 19.816924]]}, "relaxed": {"symbols": ["N", "Si", "N", "W", "N", "Si", "N", "N", "Si", "N", "W", "N", "Si", "N", "N", "Si", "N", "W", "N", "Si", "N", "N", "Si", "N", "W", "N", "Si", "N", "N", "Si", "N", "W", "N", "Si", "N", "N", "Si", "N", "W", "N", "Si", "N", "N", "Si", "N", "W", "N", "Si", "N", "S", "Pt", "Te", "S", "Pt", "Te", "S", "Pt", "Te", "S", "Pt", "Te"], "cell": [[7.586159, 0.0, 0.0], [3.793079, 6.569806, 0.0], [0.0, 0.0, 26.879346]], "positions": [[8.128505, 5.944122, 7.0], [7.586159, 4.37987, 7.505389], [7.586237, 4.379847, 9.235499], [9.211481, 4.693196, 10.499693], [7.585774, 4.380351, 11.76366], [7.586047, 4.380382, 13.496614], [8.126327, 5.944728, 13.997102], [5.960206, 4.067482, 7.000451], [5.418826, 2.503412, 7.505407], [5.418623, 2.502767, 9.235705], [7.044643, 2.815798, 10.499721], [5.419777, 2.502617, 11.76237], [5.418761, 2.502099, 13.495244], [5.960866, 4.064853, 13.996911], [3.793045, 2.189965, 7.000269], [3.251625, 0.625196, 7.505226], [3.251362, 0.625745, 9.235521], [4.876955, 0.938583, 10.499984], [3.250631, 0.624322, 11.761498], [3.249988, 0.624832, 13.49378], [3.791433, 2.189001, 13.980744], [1.625424, 0.312528, 7.00028], [4.876266, 5.318769, 7.505986], [4.876581, 5.318574, 9.236166], [6.502349, 5.630879, 10.499127], [4.877975, 5.318148, 11.763756], [4.878512, 5.31847, 13.496943], [1.624545, 0.314914, 13.994207], [3.250917, 5.005897, 7.000364], [2.70861, 3.441177, 7.505255], [2.709289, 3.441256, 9.235518], [4.335024, 3.75415, 10.499523], [2.709315, 3.442305, 11.760339], [2.710099, 3.442166, 13.491949], [3.254248, 5.004026, 13.992893], [8.669593, 3.128047, 7.000148], [8.127985, 1.563646, 7.506015], [8.127926, 1.564078, 9.236283], [2.167467, 1.87692, 10.499598], [8.127646, 1.564974, 11.764221], [8.127433, 1.565998, 13.497732], [8.67254, 3.131537, 13.991251], [6.502736, 1.251483, 7.000715], [9.75411, 6.257192, 7.506033], [9.753791, 6.257022, 9.236364], [-4.5e-05, 4.1e-05, 10.501556], [9.753266, 6.256899, 11.765208], [9.753785, 6.256071, 13.499518], [6.501561, 1.251267, 13.998063], [4.106778, 2.362036, 17.276414], [2.206619, 3.455143, 18.460172], [2.20553, 1.265504, 19.878661], [7.89427, 2.355881, 17.270431], [6.000192, 3.454771, 18.464056], [5.99989, 1.263709, 19.879281], [5.999053, 5.642039, 17.269084], [0.309858, 0.17008, 18.46081], [4.1029, 4.549224, 19.87889], [9.78857, 5.648388, 17.269616], [4.103726, 0.169966, 18.462699], [7.897384, 4.54997, 19.879346]]}}, "notes_on_the_results": {"warnings": ["Whatever its alignment is said to be, the junction has next to no gap, by HSE06's or r²SCAN's edges or at the k-points of the strained stack. Electrons can then cross between the sheets, which the stack's coarse k-mesh counts badly, so the dipole, the barriers and the type of alignment are unreliable."]}, "run_times": ["r²SCAN+rVV10 relaxation of a free sheet in VASP, on 11×11 k-points (7 atoms): 219 s on 16 vCPUs (AMD EPYC).", "r²SCAN and HSE06 bands of a free sheet in VASP, on 18×18 k-points (7 atoms): 476 s on 16 vCPUs (Intel Xeon).", "r²SCAN bands of a free sheet with spin–orbit coupling in VASP, on 36×36 k-points (7 atoms): 925 s on 16 vCPUs (AMD EPYC).", "r²SCAN+rVV10 relaxation of a free sheet in VASP, on 8×8 k-points (3 atoms): 341 s on 16 vCPUs (Intel Xeon).", "r²SCAN and HSE06 bands of a free sheet in VASP, on 12×12 k-points (3 atoms): 122 s on 16 vCPUs (AMD EPYC).", "r²SCAN bands of a free sheet with spin–orbit coupling in VASP, on 24×24 k-points (3 atoms): 206 s on 16 vCPUs (Intel Xeon).", "r²SCAN+rVV10 search for the stack's spacing in VASP, on 3×3 k-points (61 atoms): 2,276 s on 16 vCPUs (AMD EPYC).", "r²SCAN+rVV10 relaxation of the stack in VASP, on 3×3 k-points (61 atoms): 2,179 s on 16 vCPUs (Intel Xeon).", "r²SCAN+rVV10 energy and dipole of the stack in VASP, on 3×3 k-points (61 atoms): 672 s on 16 vCPUs (AMD EPYC).", "r²SCAN+rVV10 energy and dipole of the stack's lower sheet in VASP, on 3×3 k-points (49 atoms): 533 s on 16 vCPUs (Intel Xeon).", "r²SCAN+rVV10 energy and dipole of the stack's upper sheet in VASP, on 3×3 k-points (12 atoms): 169 s on 16 vCPUs (Intel Xeon)."]}